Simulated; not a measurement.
{"formula": "ZnInAlO4", "space_group": "Cmcm", "property": "point defect", "of": {"defect": "Al vacancy"}, "method": {"name": "HSE06 supercell at one k-point, with the atoms held where r²SCAN left them after a search in PBEsol, and corrected for its size", "program": "VASP 6.6.1, with our DFT code for the band gap and the permittivities, and pydefect 0.10.1 for the correction", "known_error": "This sort of defect wasn't checked systematically, but donors' levels deeper than 0.1 eV were 0.3 eV from measured ones on average, and anion vacancies' 0.5 eV."}, "notes": ["Charges from +3 to −3 were calculated, in a supercell of 84 atoms whose images lie 9.7 Å apart. There, at one mean-value k-point, away from Γ, VASP relaxed 53 defect structures with PBEsol, and then, with r²SCAN, the best at each charge that the defect held. A relaxation stops, often at its first step in the second functional, once it is predicted to gain under 4 meV more in the first or 8 meV in the second, and that gain is counted. One that runs out of steps may have up to 50 meV left. The size correction (after Kumagai and Oba) uses a static permittivity of 8.0 to 18.5 by axis.", "Each charge's spin was chosen at a k-point that splits degenerate levels, and in PBEsol unless another came close there, so a higher one may be the true one. Only the nearest neighbours are listed, so longer bonds may be left out.", "The remaining notes are on the crystal's structure and ground state.", "The gap of an oxide of Zn, Cd, In or tetravalent Sn in r²SCAN is often half the real one."], "caution": "Some of these results are doubtful; see the notes after them.", "structure": {"cell": {"a": 5.771, "b": 8.797, "c": 6.348}, "sites": [["Zn", "4c", 0, 0.3353, 0.25], ["In", "4a", 0, 0, 0], ["Al", "4c", 0, 0.6494, 0.25], ["O", "8f", 0, 0.2409, 0.5213], ["O", "8g", 0.2355, 0.5143, 0.25]], "relaxed_in": "r²SCAN", "starting_structure": "a calculated one from the Alexandria database"}, "values": {"host_band_gap_eV": 3.33, "stable_charges": [3, 2, 1, -2, -3], "transition_levels": [{"charges": "+3/+2", "above_valence_band_eV": 0.2, "below_conduction_band_eV": 3.14}, {"charges": "+2/+1", "above_valence_band_eV": 0.66, "below_conduction_band_eV": 2.68}, {"charges": "+1/-2", "above_valence_band_eV": 1.1, "below_conduction_band_eV": 2.23}, {"charges": "-2/-3", "above_valence_band_eV": 1.74, "below_conduction_band_eV": 1.59}]}, "ground_state": {"method": "r²SCAN", "program": "our DFT code", "energy_above_hull_meV_per_atom": 92, "magnetic_order": "none"}, "notes_on_the_results": {"notes": ["VASP then ran HSE06 on eight of the defect's structures and on the perfect cell, with the atoms held. Those are the states that were stable in r²SCAN or might become so, and the hybrid hasn't tested any other charge. The valence-band top is the perfect cell's highest level, moved by r²SCAN's step from its k-point to the true top, and the gap of 3.3 eV is HSE06's by our DFT code.", "As the Fermi level rises through the gap, the defect's charge goes from +3 to +2, then +1, then −2, then −3. (+3/+2) lies 0.20 eV above the valence-band top and 3.14 eV below the conduction-band bottom. (+2/+1) lies 0.66 eV above the valence-band top and 2.68 eV below the conduction-band bottom. (+1/−2) lies 1.10 eV above the valence-band top and 2.23 eV below the conduction-band bottom. It takes more than one electron at once (negative U), and there the charge 0 lies 0.68 eV higher and −1 lies 0.88 eV higher. (−2/−3) lies 1.74 eV above the valence-band top and 1.59 eV below the conduction-band bottom.", "Counting from the valence-band top, the study from r²SCAN's energies, in the same gap, has (+2/+1) at 0.57 eV; (+1/−1) at 1.00 eV; (−1/−2) at 1.08 eV; (−2/−3) at 2.11 eV.", "At a charge of −3, one Zn atom nearby moves 1.6 Å towards the site, and then has 6 O at 2.10 to 2.36 Å, while one other Zn atom moves 1.5 Å towards the site. At a charge of −2, with one unpaired electron and 57% of the atoms' spin on one O, one Zn atom nearby moves 1.5 Å towards the site, and then has 6 O at 2.04 to 2.30 Å, while one other Zn atom moves 1.4 Å towards the site. At a charge of +1, with two unpaired electrons and 66% of the atoms' spin on two O, one O atom nearby moves 1.7 Å, into the empty site, and then has 1 O at 1.32 Å. At a charge of +2, with one unpaired electron and 84% of the atoms' spin on three O, one O atom nearby moves 1.8 Å, into the empty site, and then has 2 O at 1.39 to 1.45 Å. At a charge of +3, one O atom nearby moves 1.8 Å, into the empty site, and then has 2 O at 1.40 to 1.50 Å, while one other O atom moves 1.6 Å, and 4 atoms have between them formed 3 O–O bonds of 1.40 to 1.50 Å.", "At a charge of +2, HSE06 leaves a force of 2.0 eV/Å, net of any in the perfect cell, on an atom, so that state might gain up to some tenths of an eV by relaxing.", "At a charge of −1 or above, the vacancy's holes can bond the anions around it in many ways. So further starting structures brought those anions together, or moved one towards the empty site. The most promising new structures, if any, were also relaxed in r²SCAN, and count where it finds them clearly lower. A still lower one isn't ruled out. That near the valence-band top, and at so high a charge, (+3/+2) may not lie in the gap at all, given the error of the correction for the cell's size.", "In the study in r²SCAN, the last hole at a charge of +3 and +2 is bound hardly more deeply, if at all, than one that traps itself in the perfect crystal, which gains 0.55 eV with its self-interaction avoided. So it may belong or pass to the host, and those charges may not be stable. HSE06 often makes so wide a gap too narrow, by a few tenths of an eV or, in the widest, by over 2 eV, so levels may lie further from one edge or both than is given, and one just inside the true gap may be missed."]}, "run_times": {"this_property": ["Our DFT code, r²SCAN single point (14 atoms, 60 k-points): 17 s on 4 vCPUs (Intel Xeon).", "Our DFT code, HSE06 single point (14 atoms, 64 k-points): 25 s on 16 vCPUs (AMD EPYC).", "Our DFT code, r²SCAN single point with band energies (14 atoms, 180 k-points, bands at 4 k-points): 10 s on 4 vCPUs (Intel Xeon 6975P-C).", "Our DFT code, r²SCAN DFPT Γ-point phonons, permittivity and Born charges with their ground state (14 atoms, 90 k-points, further k-points of its own for the field's response): 3.3 min on 4 vCPUs (Intel Xeon Platinum 8375C).", "pydefect, finite-size charge corrections, 73 runs: 2 to 6 s each on 4 vCPUs, summing to 3.1 min.", "Its runs, timed or not, include those on the perfect crystal, and the semilocal search for the defect's structures."]}}